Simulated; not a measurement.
{"formula": "MgHfCuIn", "space_group": "P4mm", "property": "Bader charges", "method": {"name": "r²SCAN, with Bader's analysis of the density", "program": "our DFT code", "known_error": "In our tests on over 100 crystals, our DFT code's and VASP's mean charges of an element differed by 0.01 e in the median, and by about 0.3 e at most, in perchlorates, where our DFT code's match a calculation with all the electrons."}, "notes": ["A Bader charge is not an oxidation state: in a salt it's usually smaller, and in an alloy it also counts how the atoms share the space.", "Our own script averages the atoms' charges, and gives any maximum of the density on a bond between two like atoms of a non-metal or metalloid to those atoms.", "Electrons between the atoms, as in an electride, count as an atom's unless the density has a maximum there.", "The values leave out spin–orbit coupling."], "caution": "The crystal's structure or ground state is in some doubt; see the notes after the results.", "values": {"mean_charges_e": {"Mg": 1.52, "Hf": 1.05, "Cu": -1.56, "In": -1.01}, "mean_basin_volumes_Å3": {"Mg": 6.6, "Hf": 16.9, "Cu": 22.7, "In": 29.1}}, "structure": {"cell": {"a": 3.123, "c": 7.719}, "sites": [["Mg", "1a", 0, 0, 0], ["Hf", "1a", 0, 0, 0.4219], ["Cu", "1b", 0.5, 0.5, 0.2071], ["In", "1b", 0.5, 0.5, 0.7105]], "relaxed_in": "r²SCAN", "starting_structure": "a calculated one from the Alexandria database"}, "ground_state": {"method": "r²SCAN", "program": "our DFT code", "energy_above_hull_meV_per_atom": 74, "magnetic_order": "ferromagnetic", "kind_of_order_is_decided_in_this_method": false}, "notes_on_the_results": {"notes": ["The remaining notes are on the crystal's structure and ground state.", "The magnetic order is undecided, since the lowest states are too close to rank with confidence. DFT often gives a metal weak moments that the real one lacks, so this one's may not be real."]}, "run_times": {"this_property": ["Our DFT code, r²SCAN single point with Bader charges (4 atoms, 2,700 k-points, spin-polarised): 2.3 min on 4 vCPUs (AMD EPYC)."]}}